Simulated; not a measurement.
{"formula": "Hg2CdS3", "space_group": "Cmc2_1", "property": "lattice thermal conductivity", "of": {"temperature_K": 300}, "method": {"name": "the phonons' Boltzmann equation with three-phonon, four-phonon and isotope scattering, and wave-like tunnelling between branches, on forces from r²SCAN+rVV10", "program": "The DFT code, phono3py 4.13 and FourPhonon 1.3, with our own scripts for the force constants", "known_error": "In our test of r²SCAN near 300 K on 7 crystals with such strongly damped phonons, it was typically a factor of 1.4 from the measured value, and mostly too low."}, "notes": ["Hg and Cd are ordered here on sites with like surroundings, over which a real sample may mix them at random. The conductivity is the ordered model's. Scattering by disorder is left out, so the disordered alloy's may be several times lower, above all where it mixes unlike masses.", "The conductivity is a mean over directions, for the perfect lattice as it is at 0 K, whether or not that survives to this temperature.", "The force constants were fitted to the forces in 118 randomly displaced supercells, with Born charges found by perturbation theory with r²SCAN.", "The strongest bonds set the cubic forces' share, which says little of a loosely held atom.", "The carriers' medians are weighted by the heat that each mode carries, and that of the free path needn't be the product of the other two. These medians follow whichever modes still carry the heat, so more scattering can raise them.", "Branches are counted from the lowest at each wavevector.", "The phonons' mesh has 810 wavevectors, and a listed mode's share of the heat is that of all its equivalent wavevectors together. The modes nearest Γ also stand for the longer waves that the mesh misses, so their shares, and those of the lowest frequencies, depend on the mesh. The four-phonon rates are sampled at random, so the lifetime and share of a mode that is scattered mostly that way can be far off.", "Tunnelling between branches is in the conductivity, and is left out of the shares of the heat and of the medians.", "The grains' walls are taken to scatter every phonon. The values by axis within one grain have the bulk crystal's tunnelling.", "Wavevectors q are in the reciprocal axes of the conventional cell.", "The values leave out spin–orbit coupling."], "caution": "Some of these results are doubtful; see the notes after them.", "structure": {"cell": {"a": 12.475, "b": 7.204, "c": 6.789}, "sites": [["Hg", "8b", 0.1667, 0.1674, 0], ["Cd", "4a", 0, 0.3338, 0.4987], ["S", "4a", 0, 0.3359, 0.1254], ["S", "8b", 0.1655, 0.1673, 0.6227]], "relaxed_in": "r²SCAN+rVV10", "starting_structure": "a calculated one from the Alexandria database"}, "values": {"conductivity_W_per_m_K": 0.56, "conductivity_by_axis_W_per_m_K": {"a": 0.51, "b": 0.5, "c": 0.67}, "isotopically_pure_conductivity_W_per_m_K": 0.56, "conductivity_in_100_nm_grains_W_per_m_K": 0.5, "conductivity_by_axis_within_one_100_nm_grain_W_per_m_K": {"a": 0.45, "b": 0.45, "c": 0.59}, "frequency_below_which_heat_is_carried_in_100_nm_grains_cm-1": {"50%": 41, "90%": 105}, "percent_of_heat_by_the_lowest_three_branches_in_100_nm_grains": 34, "lattice_thermal_diffusivity_mm2_per_s": 0.37, "isochoric_heat_capacity_MJ_per_m3_K": 1.53, "heat_carriers": {"median_free_path_nm": 4.9, "median_speed_km_per_s": 1.3, "median_lifetime_ps": 3.5, "percent_of_heat_capacity_that_carries_half_the_heat": 1.4}, "frequency_below_which_heat_is_carried_cm-1": {"50%": 30, "90%": 101}, "percent_of_heat_by_frequency_cm-1": {"0 to 25": 44, "25 to 50": 16, "50 to 75": 16, "75 to 100": 14, "100 to 125": 4, "125 to 150": 0, "150 to 175": 0, "175 to 200": 0, "200 to 225": 2, "over 225": 5}, "percent_of_heat_by_branch": {"1": 18, "2": 21, "3": 3, "4": 4, "5": 2, "6": 1, "7 to 36": 50}, "modes_that_carry_the_most_heat": [{"branch": 2, "at": "q = (0, 1/9, 1/9)", "equivalent_wavevectors": 4, "frequency_cm-1": 11, "speed_km_per_s": 2.3, "lifetime_ps": 28, "percent_of_heat": 4.0}, {"branch": 2, "at": "q = (1/5, 0, 1/9)", "equivalent_wavevectors": 4, "frequency_cm-1": 11, "speed_km_per_s": 2.1, "lifetime_ps": 25, "percent_of_heat": 3.0}, {"branch": 1, "at": "q = (1/5, 1/9, 1/9)", "equivalent_wavevectors": 8, "frequency_cm-1": 11, "speed_km_per_s": 1.7, "lifetime_ps": 20, "percent_of_heat": 2.6}, {"branch": 4, "at": "q = (1/5, 1/9, 0)", "equivalent_wavevectors": 4, "frequency_cm-1": 25, "speed_km_per_s": 3.1, "lifetime_ps": 9.9, "percent_of_heat": 2.5}, {"branch": 1, "at": "q = (1/5, 1/9, 0)", "equivalent_wavevectors": 4, "frequency_cm-1": 10, "speed_km_per_s": 1.2, "lifetime_ps": 51, "percent_of_heat": 2.1}, {"branch": 1, "at": "q = (1/5, 0, 1/9)", "equivalent_wavevectors": 4, "frequency_cm-1": 10, "speed_km_per_s": 1.3, "lifetime_ps": 45, "percent_of_heat": 1.9}, {"branch": 2, "at": "q = (0, 1/9, 0)", "equivalent_wavevectors": 2, "frequency_cm-1": 7, "speed_km_per_s": 1.3, "lifetime_ps": 70, "percent_of_heat": 1.8}, {"branch": 1, "at": "q = (1/5, 0, 0)", "equivalent_wavevectors": 2, "frequency_cm-1": 7, "speed_km_per_s": 1.4, "lifetime_ps": 62, "percent_of_heat": 1.8}], "heat_capacity_weighted_anharmonic_linewidth_percent_of_frequency": 7.1, "that_linewidth_without_four_phonon_scattering_percent": 3.9, "cubic_forces_at_classical_thermal_displacements_percent_of_harmonic": 26, "four_phonon_percent_of_heat_carrying_phonons_scattering": 40, "tunnelling_percent_of_conductivity": 27}, "ground_state": {"method": "r²SCAN+rVV10", "program": "dft", "energy_above_hull_meV_per_atom": 32, "magnetic_order": "none"}, "notes_on_the_results": {"notes": ["The conductivity would be 111% higher without four-phonon scattering, and 1% lower in the relaxation-time approximation. The rise without four-phonon scattering is more than those collisions' share suggests, partly since it rests on modes with little other scattering, which are sampled coarsely.", "Our own correction for the longest sound waves, which phono3py's mesh samples poorly, gives 8% of the conductivity.", "Tunnelling isn't calculated again for the mean values without four-phonon scattering, with one isotope of each element and in grains, but is held at 0.15 W/(m K).", "By the fitted force constants, the lowest optical mode at Γ is 22 cm⁻¹, moving the atoms mostly along a, with 84% of its kinetic energy on Hg; and the lowest mode of the waves that double the cell, at q = (0, 0, 1/2), is 15 cm⁻¹, with 93% of its kinetic energy on Hg. Under 40 cm⁻¹ the fit can be off by tens of cm⁻¹, and can hide a weak instability.", "At 300 K its phonons are strongly damped. Heat then also shifts their frequencies, which is left out, and can change the value by a third or more.", "A separate calculation of its harmonic spectrum, by frozen waves, found no imaginary mode at its own wavevectors.", "The remaining notes are on the crystal's structure and ground state.", "In r²SCAN+rVV10, a gap as narrow as this crystal's is often half the real one, or less."]}, "run_times": {"this_property": ["Drawing of randomly displaced supercells: 2 s on 4 vCPUs (AMD EPYC).", "r²SCAN+rVV10 single point, 122 runs: from 16 s (36 atoms, 16 k-points) to 79 s (36 atoms, 4×4×4 k-mesh) on 16 vCPUs, summing to 79 min.", "r²SCAN DFPT permittivity and Born charges with their ground state (12 atoms, 120 k-points, further k-points of its own for the field's response): 2.3 min on 16 vCPUs (AMD EPYC).", "phono3py and FourPhonon, phonon Boltzmann transport with three-phonon scattering and randomly sampled four-phonon processes, after a fit of force constants to given forces (12 atoms, 810 three-phonon q-points): 4.1 min on 16 vCPUs (Intel Xeon).", "Together these used 23 vCPU-hours."]}}